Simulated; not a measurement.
{"formula": "C5H12CdCl3N", "space_group": "Cc", "property": "dielectric response", "method": {"name": "r²SCAN perturbation theory for the field, and r²SCAN+rVV10 finite displacements for the vibrations, at 0 K", "program": "dft"}, "notes": ["Harmonic stretches of bonds to H lie several per cent above the real ones.", "Any group that turns in the real crystal, and would add to the static permittivity, is held here in one orientation.", "The indices and the reflectance, at normal incidence, hold well below the gap and above the vibrations, and the polarisability is by Clausius and Mossotti's relation. A single permittivity is a mean over directions, and the single index and the reflectance follow from the mean electronic permittivity. The principal indices are listed lowest first, and the birefringence is their spread.", "Tensors have x along a and y in the plane of a and b, and a Born tensor is that of the atom at its site's listed position, with a row for each direction of the field. An element's sites are numbered in the structure's order.", "The listed frequencies are harmonic, at Γ and transverse, with each degenerate set given once. Stability away from Γ wasn't calculated.", "The static permittivity is for a cell that keeps its shape, so it leaves out any part from a piezoelectric strain.", "The remaining notes are on the crystal's structure and ground state.", "The gap in r²SCAN+rVV10 is typically 20 to 30% too narrow, by our tests."], "caution": "Some of these results are doubtful; see the notes after them.", "structure": {"cell": {"a": 7.342, "b": 18.933, "c": 6.63, "beta": 94.51}, "sites": [["N", "4a", 0, 0.0873, 0.0084], ["H", "4a", 0.0281, 0.2566, 0.4326], ["H", "4a", 0.0224, 0.0749, 0.8616], ["H", "4a", 0.1267, 0.0885, 0.0869], ["H", "4a", 0.1496, 0.1931, 0.8883], ["H", "4a", 0.172, 0.1933, 0.3306], ["H", "4a", 0.1912, 0.2957, 0.0993], ["H", "4a", 0.2576, 0.2939, 0.746], ["H", "4a", 0.273, 0.3501, 0.4343], ["H", "4a", 0.3742, 0.3696, 0.8378], ["H", "4a", 0.4239, 0.453, 0.5634], ["H", "4a", 0.4531, 0.2599, 0.2988], ["H", "4a", 0.4552, 0.1899, 0.5999], ["Cd", "4a", 0.4639, -0.0003, 0.3587], ["C", "4a", 0.0218, 0.2159, 0.9333], ["C", "4a", 0.0478, 0.2248, 0.2987], ["C", "4a", 0.0603, 0.269, 0.1072], ["C", "4a", 0.3848, 0.3234, 0.7407], ["C", "4a", 0.4045, 0.3428, 0.5196], ["Cl", "4a", 0.2197, 0.4564, 0.1298], ["Cl", "4a", 0.2238, 0.0587, 0.5888], ["Cl", "4a", 0.4414, 0.1079, 0.1099]], "relaxed_in": "r²SCAN+rVV10", "starting_structure": "a measured one from the Crystallography Open Database"}, "values": {"static_permittivity": 4.67, "electronic_permittivity": 2.79, "ionic_permittivity": 1.88, "refractive_index": 1.67, "principal_refractive_indices": [1.649, 1.663, 1.696], "birefringence": 0.048, "reflectance_below_the_gap": 0.063, "electronic_polarisability_Å3_per_formula_unit": 20.5, "static_permittivity_tensor": [[5.09, 0, -0.43], [0, 3.76, 0], [-0.43, 0, 5.15]], "electronic_permittivity_tensor": [[2.78, 0, -0.04], [0, 2.72, 0], [-0.04, 0, 2.86]], "born_charges_e": [{"site": "N", "mean": -0.65, "tensor": [[-0.83, -0.09, 0.05], [0.01, -0.66, -0.02], [0.08, -0.06, -0.45]]}, {"site": "H1", "mean": -0.01, "tensor": [[0.08, -0.01, 0], [0.01, 0.04, -0.1], [0.04, -0.1, -0.14]]}, {"site": "H2", "mean": 0.47, "tensor": [[0.58, -0.01, -0.15], [-0.01, 0.22, 0.17], [-0.08, 0.07, 0.61]]}, {"site": "H3", "mean": 0.44, "tensor": [[0.8, -0.03, 0.11], [-0.08, 0.26, -0.02], [0.09, -0.02, 0.27]]}, {"site": "H4", "mean": -0.01, "tensor": [[-0.09, 0.07, 0.03], [0.06, 0.01, -0.05], [0.09, -0.05, 0.05]]}, {"site": "H5", "mean": -0.02, "tensor": [[-0.12, 0.08, -0.02], [0.08, 0, 0.03], [-0.06, 0.05, 0.05]]}, {"site": "H6", "mean": 0.0, "tensor": [[-0.12, -0.12, 0.02], [-0.17, 0.02, 0], [0, -0.01, 0.09]]}, {"site": "H7", "mean": 0.02, "tensor": [[-0.06, -0.11, -0.05], [-0.06, 0.04, -0.01], [-0.02, 0, 0.08]]}, {"site": "H8", "mean": 0.02, "tensor": [[0, -0.01, -0.07], [-0.01, 0.03, 0.06], [-0.06, 0.04, 0.05]]}, {"site": "H9", "mean": 0.03, "tensor": [[0.13, 0.05, 0.01], [0.03, -0.08, -0.03], [0, -0.06, 0.04]]}, {"site": "H10", "mean": 0.46, "tensor": [[0.62, -0.36, -0.08], [-0.3, 0.49, 0.1], [-0.06, 0.11, 0.28]]}, {"site": "H11", "mean": 0.0, "tensor": [[0.09, -0.02, -0.04], [-0.03, 0.04, -0.05], [-0.1, -0.05, -0.12]]}, {"site": "H12", "mean": -0.01, "tensor": [[-0.04, -0.07, 0], [-0.14, -0.02, 0.01], [-0.01, 0, 0.03]]}, {"site": "Cd", "mean": 2.2, "tensor": [[2.03, 0, -0.06], [0.01, 1.81, -0.08], [-0.09, -0.05, 2.77]]}, {"site": "C1", "mean": 0.02, "tensor": [[0.06, -0.06, 0.06], [-0.1, -0.03, 0.01], [0.04, -0.02, 0.02]]}, {"site": "C2", "mean": 0.06, "tensor": [[0.1, -0.08, -0.01], [-0.06, 0.06, 0.02], [0.02, 0, 0.03]]}, {"site": "C3", "mean": 0.07, "tensor": [[0.11, 0.01, -0.01], [-0.06, 0.06, 0.03], [0, 0.02, 0.04]]}, {"site": "C4", "mean": 0.0, "tensor": [[0.02, 0, 0.07], [-0.04, 0.03, 0.05], [0.02, -0.02, -0.05]]}, {"site": "C5", "mean": 0.42, "tensor": [[0.31, 0.21, -0.04], [0.26, 0.71, -0.02], [-0.05, -0.09, 0.23]]}, {"site": "Cl1", "mean": -1.19, "tensor": [[-1.42, 0.12, -0.01], [0.14, -0.85, 0.08], [0.01, 0.1, -1.29]]}, {"site": "Cl2", "mean": -1.19, "tensor": [[-1.28, 0.27, 0.12], [0.27, -0.89, -0.03], [0.13, -0.03, -1.41]]}, {"site": "Cl3", "mean": -1.14, "tensor": [[-0.98, 0.04, 0.06], [0.09, -1.27, 0.02], [0.03, 0.03, -1.18]]}], "infrared_active_frequencies_cm-1": [46, 54, 65, 65, 70, 79, 80, 84, 90, 93, 94, 99, 102, 103, 104, 111, 112, 124, 133, 135, 138, 142, 146, 157, 158, 169, 174, 177, 178, 188, 206, 211, 219, 246, 248, 258, 259, 317, 322, 401, 405, 423, 426, 556, 558, 646, 651, 784, 786, 825, 825, 867, 868, 893, 893, 915, 917, 918, 919, 985, 985, 1008, 1009, 1027, 1031, 1035, 1038, 1064, 1071, 1168, 1170, 1185, 1189, 1221, 1223, 1232, 1238, 1253, 1265, 1305, 1307, 1319, 1327, 1335, 1339, 1340, 1344, 1350, 1355, 1408, 1410, 1463, 1465, 1474, 1475, 1476, 1482, 1491, 1495, 1510, 1512, 1616, 1617, 1635, 1641, 3012, 3013, 3023, 3023, 3030, 3030, 3049, 3050, 3074, 3075, 3087, 3087, 3094, 3094, 3102, 3103, 3113, 3113, 3256, 3257, 3308, 3309, 3349, 3352], "permittivity_that_each_adds": [0.03, 0.0, 0.0, 0.0, 0.01, 0.02, 0.01, 0.0, 0.01, 0.04, 0.01, 0.0, 0.0, 0.0, 0.07, 0.04, 0.01, 0.0, 0.02, 0.01, 0.01, 0.12, 0.1, 0.62, 0.0, 0.07, 0.29, 0.01, 0.11, 0.0, 0.02, 0.05, 0.11, 0.0, 0.0, 0.01, 0.0, 0.0, 0.0, 0.01, 0.0, 0.01, 0.0, 0.0, 0.0, 0.0, 0.0, 0.0, 0.0, 0.0, 0.0, 0.0, 0.0, 0.0, 0.0, 0.0, 0.0, 0.0, 0.0, 0.0, 0.0, 0.0, 0.0, 0.0, 0.0, 0.0, 0.0, 0.0, 0.0, 0.0, 0.0, 0.0, 0.0, 0.0, 0.0, 0.0, 0.0, 0.0, 0.0, 0.0, 0.0, 0.0, 0.0, 0.0, 0.0, 0.0, 0.0, 0.0, 0.0, 0.0, 0.0, 0.0, 0.0, 0.0, 0.0, 0.0, 0.0, 0.0, 0.0, 0.0, 0.0, 0.0, 0.0, 0.0, 0.0, 0.0, 0.0, 0.0, 0.0, 0.0, 0.0, 0.0, 0.0, 0.0, 0.0, 0.0, 0.0, 0.0, 0.0, 0.0, 0.0, 0.0, 0.0, 0.0, 0.0, 0.01, 0.0, 0.0, 0.0], "other_optical_frequencies_cm-1": [], "highest_polar_longitudinal_frequency_cm-1": 3355}, "ground_state": {"method": "r²SCAN+rVV10", "program": "dft", "energy_above_hull_meV_per_atom": 54, "magnetic_order": "none"}, "notes_on_the_results": {"notes": ["Of the 1.88 that the ions add to the mean permittivity, 0.62 comes from the vibration at 157 cm⁻¹ (kinetic energy 58% Cl and 30% Cd) and 0.29 from that at 174 cm⁻¹ (51% Cl, 25% N and 11% H). The lowest vibration that adds 0.1 or more is at 142 cm⁻¹ (63% Cl, 14% C and 12% Cd), and adds 0.12. The polar vibrations' mean frequency, weighted by what each adds and taken over inverse squares, is 155 cm⁻¹. That leaves out those under 93 cm⁻¹, which together add only 0.08.", "The lowest optical vibration's kinetic energy is 54% C, 23% Cd, 13% H and 11% Cl, and the highest one's 92% H.", "The lowest vibration at Γ, at 46 cm⁻¹, is too near zero to tell whether the crystal would distort.", "The remaining notes are on the crystal's structure and ground state.", "Its volume ends 7% smaller than in the measured structure from which it began. The calculation leaves out thermal and zero-point expansion.", "Learned potentials relaxed some other structures of this formula and put them higher, and DFT didn't calculate them, so one may still be lower."], "on_the_method": {"known_error": "In our tests against measurements, in r²SCAN, electronic permittivities of main-group and closed-shell compounds were typically 4% too high (65 crystals), and static ones under 20 were 4% off (85, mostly measured at room temperature), but no tested crystal was molecular or hydrogen-bonded."}}, "run_times": {"this_property": ["r²SCAN+rVV10 finite-difference Γ-point phonons with their ground state (44 atoms, 24 k-points): 17 min on 16 vCPUs (Intel Xeon).", "r²SCAN DFPT permittivity and Born charges with their ground state (44 atoms, 24 k-points, further k-points of its own for the field's response): 55 s on 16 vCPUs (Intel Xeon).", "Together these used 4.8 vCPU-hours."]}}